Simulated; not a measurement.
{"material": "amorphous Ga₃₈In₃₄Zn₂₈ oxide", "nominal_atomic_percent": {"Ga": 16.1, "In": 14.41, "O": 57.63, "Zn": 11.86}, "how_its_cells_were_made": "The learned potential PET-MAD-S 1.6 cooled 6 melts of about 98 atoms (starting temperature 3100 to 3600 K) at 69 to 80 K/ps, with its pressure corrected to DFT's, to 45% of their starting temperature, and then to 300 K in a few ps. VASP, in r²SCAN+rVV10 without spin, then relaxed each glass's atoms and volume at 0 K. Springs kept the hot anions from pairing. So fast a quench leaves more disorder than a real glass has, and the composition may really crystallise or unmix.", "cell": "Number 6 of 6. One cell's values scatter about the glass's.", "atoms_in_the_cell": {"Ga": 16, "In": 14, "O": 56, "Zn": 11}, "structure": {"method": "A learned potential's quench, last relaxed in r²SCAN+rVV10 by our DFT code.", "cubic_cell_side_angstrom": 10.658, "positions_angstrom": {"Ga": [[10.57, 1.58, 3.99], [8.04, 10.38, 9.39], [7.69, 5.36, 6.11], [8.03, 7.03, 9.02], [2.59, 2.57, 5.28], [5.1, 6.71, 7.14], [4.96, 3.53, 6.98], [1.97, 3.18, 8.21], [9.48, 6.8, 3.93], [2.8, 0.66, 2.7], [7.53, 9.18, 3.24], [3.78, 4.84, 2.0], [8.12, 1.13, 1.78], [5.65, 5.62, 10.58], [7.78, 3.98, 0.82], [1.68, 8.46, 4.23]], "In": [[2.62, 7.75, 1.4], [0.96, 4.89, 3.65], [4.75, 9.29, 4.87], [10.4, 2.03, 10.14], [5.99, 6.35, 3.31], [7.42, 1.42, 6.05], [0.33, 5.12, 0.55], [2.32, 10.36, 9.93], [4.91, 0.6, 8.15], [10.31, 3.72, 6.4], [3.13, 2.64, 0.33], [5.21, 8.47, 9.65], [2.5, 5.97, 8.69], [5.52, 2.47, 3.38]], "O": [[5.92, 5.09, 6.73], [1.78, 1.41, 4.07], [5.66, 10.45, 6.36], [3.58, 4.05, 8.05], [3.63, 9.47, 8.46], [2.4, 4.38, 5.04], [9.5, 6.45, 10.28], [8.79, 0.8, 0.01], [9.84, 0.89, 5.56], [5.05, 7.16, 5.21], [6.42, 7.83, 7.81], [10.27, 5.91, 2.46], [8.82, 8.06, 2.63], [7.19, 1.59, 4.08], [2.0, 4.33, 1.89], [10.6, 8.21, 4.78], [7.09, 5.48, 1.65], [2.3, 6.86, 3.52], [9.59, 3.55, 0.71], [6.78, 7.24, 10.44], [8.18, 3.59, 6.32], [8.65, 6.19, 7.49], [4.87, 4.57, 3.5], [8.81, 8.73, 9.16], [4.54, 4.19, 0.42], [7.12, 10.28, 1.85], [7.76, 6.24, 4.52], [7.84, 9.42, 5.02], [10.37, 3.31, 4.31], [3.24, 6.74, 6.9], [10.33, 5.71, 5.32], [7.12, 4.5, 9.8], [9.78, 0.65, 2.61], [0.55, 0.4, 9.02], [3.35, 1.51, 9.21], [1.03, 8.96, 0.33], [4.58, 6.47, 9.17], [1.42, 3.35, 9.98], [1.87, 6.38, 10.61], [2.72, 9.29, 5.47], [6.18, 2.3, 7.7], [0.9, 4.81, 7.8], [4.4, 2.45, 5.55], [4.43, 0.06, 3.38], [9.61, 2.63, 8.26], [5.84, 8.43, 3.12], [3.84, 2.21, 2.22], [1.82, 0.94, 1.02], [7.0, 2.55, 1.64], [8.26, 0.15, 7.55], [3.93, 9.25, 0.54], [0.98, 7.71, 8.09], [4.42, 6.55, 1.58], [6.2, 10.34, 9.55], [1.89, 9.52, 2.74], [1.41, 2.26, 6.73]], "Zn": [[3.43, 5.99, 5.02], [10.31, 0.86, 7.44], [10.59, 6.55, 7.03], [7.81, 3.41, 8.39], [0.33, 10.17, 1.62], [2.43, 8.59, 7.2], [9.69, 9.73, 5.22], [8.38, 6.93, 1.16], [7.2, 9.23, 6.82], [10.6, 8.08, 9.71], [5.24, 9.87, 1.79]]}}, "density": {"method": "The volume that VASP's r²SCAN+rVV10 gave after the learned potential's quench.", "known_error": "It was 4% from the measured density (root mean square) in 45 oxide glasses and dense films.", "g_per_cm3": 5.95}, "thermal_conductivity": {"method": "Calculated by the harmonic theory of Allen and Feldman, in r²SCAN+rVV10 without spin, by our plane-wave PAW DFT code. That relaxed the cell's atoms again at its volume, to 0.003 eV/Å, and found its force constants by perturbation theory, at 500 eV and Γ. They were interpolated to 4×4×4 wavevectors, with the long-ranged forces of the Born charges. A mode's diffusivity sums its couplings to the others by the heat flux, and we gave that sum's delta function a Gaussian's standard deviation of 1 meV, which is four spacings of the lower half of the modes. The modes have Bose–Einstein statistics, and the structure is frozen at every temperature. Anharmonicity, the long free paths of sound waves, any electrons' heat and a film's interfaces are left out.", "known_error": "It usually reads low, and it failed its check on films. For about 55 bulk oxide glasses at room temperature, it gave a median 0.8 of the measured value, and 0.65 to 1.1 for eight in ten. About a quarter of those were measured as diffusivities, which we multiplied by our own heat capacities. For 19 oxide and nitride films the median was 0.8 too, but that range was 0.5 to 1.6, and it predicted the changes between one laboratory's films no better than assuming none. In–Zn and In–Ga–Zn oxides read 0.45 to 0.75, and no oxide of Hf or Zr could be checked. Other temperatures are nearly unchecked, and the cold values can be much lower still, as Si₃N₄'s was at 100 K.", "cautions": ["Some of these results are doubtful; see the notes after them."], "at_300_k_w_per_m_k": 0.773, "along_x_y_and_z_at_300_k_w_per_m_k": [0.799, 0.754, 0.767], "by_temperature_w_per_m_k": {"100 K": 0.453, "150 K": 0.585, "200 K": 0.672, "250 K": 0.732, "300 K": 0.773, "400 K": 0.823, "500 K": 0.851, "600 K": 0.867}, "notes_on_the_results": {"cautions": ["In this cell, the Bragg reflections are near or over our limit for a glass, so there may be some crystalline order."]}}, "dielectric_response": {"method": "Perturbation theory in r²SCAN+rVV10 by our DFT code, on a shifted 2×2×2 mesh, with the ions' part from the harmonic modes at Γ. One soft mode can dominate that part in a cell.", "known_error": "These weren't themselves checked against measurements. In 356 oxide cells both constants were a median 2% above those of a method in VASP, whose static constant erred by about 25% against measured oxides. That one was 1.6 to 1.8 times too high for five of nine films with much La or Zr, and only 0.4 to 0.6 of the four highest measured constants, those of Nb₂O₅, SrTa₂O₆, LaLuO₃ and a bismuth borate.", "electronic_dielectric_constant": 4.04, "static_dielectric_constant": 14.8, "mean_born_charges_e": {"Ga": 2.93, "In": 3.25, "O": -2.06, "Zn": 2.08}}, "run_times": ["r²SCAN+rVV10 relaxation, perturbation theory with a field and Allen–Feldman sums in our DFT code (97 atoms): 512 s on 16 vCPUs (AMD EPYC)."]}